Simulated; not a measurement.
{"formula": "Cu5Zn", "space_group": "C2/m", "property": "electric field gradients and quadrupole couplings", "method": {"name": "r²SCAN", "program": "dft", "known_error": "In our tests on 74 crystals, 83 quadrupole couplings of various elements lay typically 10% from the measured ones, and within 25% four times in five, though small ones can be far off."}, "notes": ["The gradients are for atoms at rest. Vzz is the tensor's principal value of largest size. A coupling is the size of eQVzz/h, for the isotope's tabulated quadrupole moment Q (Stone, IAEA, INDC(NDS)-0833, 2021). A site's number counts its element's sites in the structure's order."], "caution": "Some of these results are doubtful; see the notes after them.", "structure": {"cell": {"a": 8.071, "b": 3.611, "c": 5.104, "beta": 108.53}, "sites": [["Cu", "2a", 0, 0, 0], ["Cu", "4i", 0.3323, 0, 0.1641], ["Cu", "4i", 0.3334, 0, 0.6691], ["Zn", "2c", 0, 0, 0.5]], "relaxed_in": "r²SCAN", "starting_structure": "a calculated one from the Alexandria database"}, "values": {"sites": {"Cu1": {"Vzz_1e21_V_per_m2": 1.64, "asymmetry": 0.18, "Vzz_axis": "along c (towards a neighbouring Zn)", "isotope": "63Cu", "quadrupole_coupling_size_MHz": 8.71, "highest_NQR_line_MHz": 4.38}, "Cu2": {"Vzz_1e21_V_per_m2": -0.91, "asymmetry": 0.02, "Vzz_axis": "at 46° to its shortest bond (to Cu)", "isotope": "63Cu", "quadrupole_coupling_size_MHz": 4.82, "highest_NQR_line_MHz": 2.41}, "Cu3": {"Vzz_1e21_V_per_m2": 0.87, "asymmetry": 0.96, "Vzz_axis": "at 62° to its shortest bond (to Cu)", "isotope": "63Cu", "quadrupole_coupling_size_MHz": 4.62, "highest_NQR_line_MHz": 2.64}, "Zn": {"Vzz_1e21_V_per_m2": -0.21, "asymmetry": 0.44, "isotope": "67Zn", "quadrupole_coupling_size_MHz": 0.605, "highest_NQR_line_MHz": 0.175}}}, "ground_state": {"method": "r²SCAN", "program": "dft", "energy_above_hull_meV_per_atom": 1, "magnetic_order": "none"}, "notes_on_the_results": {"notes": ["By Löwdin's projections, Cu1's d orbitals hold 9.81 electrons, and dxy + dx²−y² − (dxz + dyz)/2 − dz² is 0.00, with z along the axis of Vzz; Cu2's d orbitals hold 9.81 electrons, and dxy + dx²−y² − (dxz + dyz)/2 − dz² is 0.00, with z along the axis of Vzz; Cu3's d orbitals hold 9.81 electrons, and dxy + dx²−y² − (dxz + dyz)/2 − dz² is 0.00, with z along the axis of Vzz. These counts move charge from anions to cations, so they compare only between sites with like neighbours, and to about 0.03 electron. A positive imbalance makes Vzz more positive, but uneven p orbitals, which aren't counted, often outweigh it.", "At Zn, a coarser mesh of k-points may change the gradient by up to a quarter, or by 0.04 × 10²¹ V/m² where it is small.", "Where the asymmetry is near 1, Vzz's sign and axis say little."]}, "run_times": {"this_property": ["r²SCAN single point with electric field gradients, 2 runs (6 atoms): 20 s (2,800 k-points) and 46 s (5,808 k-points) on 16 vCPUs (AMD EPYC).", "r²SCAN single point (6 atoms, 1,200 k-points): 51 s on 4 vCPUs (AMD EPYC).", "Together these used 21 vCPU-minutes."]}}